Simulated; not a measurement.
{"formula": "ZnVSF5", "space_group": "P-1", "property": "dielectric response", "method": {"name": "r²SCAN+U (U = 1 eV on V) finite displacements for the vibrations and the Born charges, by forces and Berry phases, and PBEsol+U (U = 2.4 eV on V) perturbation theory for the electronic permittivity, at 0 K, in its magnetic order", "program": "dft", "known_error": "In our tests on magnetic insulators, nearly all with a U, PBEsol's electronic permittivity on its own structures was typically 17% above the measured one (17 crystals, whose mean errors ran from 5 to 40%), and in CrN, where it stood in as it does here, both permittivities were about 35% above those of one measured film."}, "notes": ["The indices and the reflectance, at normal incidence, hold well below the gap and above the vibrations, and the polarisability is by Clausius and Mossotti's relation. A single permittivity is a mean over directions, and the single index and the reflectance follow from the mean electronic permittivity. The principal indices are listed lowest first, and the birefringence is their spread.", "Tensors have x along a and y in the plane of a and b, and a Born tensor is that of the atom at its site's listed position, with a row for each direction of the field. An element's sites are numbered in the structure's order.", "The listed frequencies are harmonic, at Γ and transverse, with each degenerate set given once. Stability away from Γ wasn't calculated.", "The remaining notes are on the crystal's structure and ground state.", "In our tests on five chlorides and bromides, the gap in r²SCAN with a U was up to 1.5 eV too narrow. We have tested no fluoride, whose gap may be several eV too narrow.", "r²SCAN+U can choose the wrong magnetic order, or give one to a crystal that really has none."], "caution": "Some of these results are doubtful; see the notes after them.", "values": {"static_permittivity": 6.28, "electronic_permittivity": 3.25, "ionic_permittivity": 3.03, "refractive_index": 1.8, "principal_refractive_indices": [1.569, 1.665, 2.122], "birefringence": 0.553, "reflectance_below_the_gap": 0.082, "electronic_polarisability_Å3_per_formula_unit": 16.0, "static_permittivity_tensor": [[5.92, 0.12, -0.89], [0.12, 7.87, -0.08], [-0.89, -0.08, 5.04]], "electronic_permittivity_tensor": [[3.32, 0.96, -0.24], [0.96, 3.69, -0.09], [-0.24, -0.09, 2.73]], "born_charges_e": [{"site": "Zn", "mean": 2.27, "tensor": [[2.32, -0.22, -0.3], [-0.13, 2.19, -0.32], [-0.21, 0.05, 2.3]]}, {"site": "V1", "mean": 4.85, "tensor": [[4.66, 0.24, -0.61], [1.13, 5.84, -0.13], [0.15, 0.13, 4.05]]}, {"site": "V2", "mean": 3.03, "tensor": [[4.08, -0.78, -0.65], [-0.15, 1.59, -0.49], [0.18, -0.19, 3.41]]}, {"site": "S", "mean": -0.24, "tensor": [[-0.15, 0.02, 0.19], [0.02, -0.13, 0.08], [0.09, -0.01, -0.44]]}, {"site": "F1", "mean": -1.24, "tensor": [[-0.74, 0.45, 0.5], [0.26, -1.58, -0.81], [0.32, -0.86, -1.39]]}, {"site": "F2", "mean": -1.16, "tensor": [[-1.71, 0.21, -0.63], [0.19, -0.56, 0.12], [-0.75, 0.09, -1.21]]}, {"site": "F3", "mean": -1.25, "tensor": [[-0.81, 0.39, -0.25], [0.54, -1.77, 0.89], [-0.38, 0.77, -1.16]]}, {"site": "F4", "mean": -1.12, "tensor": [[-1.52, -0.72, 0.24], [-1.32, -1.41, 0.25], [0.01, 0.01, -0.42]]}, {"site": "F5", "mean": -1.2, "tensor": [[-1.75, 0.14, 0.9], [-0.05, -0.44, 0.1], [0.74, -0.03, -1.4]]}], "infrared_active_frequencies_cm-1": [70, 81, 88, 120, 124, 147, 155, 167, 201, 215, 237, 255, 283, 294, 302, 318, 350, 374, 443, 505, 530, 538, 561, 631], "permittivity_that_each_adds": [0.02, 0.03, 0.01, 0.61, 0.49, 0.39, 0.01, 0.09, 0.11, 0.06, 0.05, 0.01, 0.13, 0.08, 0.03, 0.0, 0.04, 0.06, 0.01, 0.05, 0.23, 0.16, 0.16, 0.18], "other_optical_frequencies_cm-1": [46, 68, 85, 109, 135, 148, 159, 175, 215, 228, 275, 287, 316, 332, 337, 384, 457, 491, 494, 599, 617], "highest_polar_longitudinal_frequency_cm-1": 694}, "structure": {"cell": {"a": 6.135, "b": 6.297, "c": 8.873, "alpha": 91.7, "beta": 103.85, "gamma": 108.62}, "sites": [["Zn", "2i", 0.1105, 0.5315, 0.2301], ["V", "1a", 0, 0, 0], ["V", "1e", 0.5, 0.5, 0], ["S", "2i", 0.1612, 0.5937, 0.4927], ["F", "2i", -0.0406, 0.8146, 0.8256], ["F", "2i", 0.2273, 0.5583, 0.8823], ["F", "2i", 0.1359, 0.8245, 0.1296], ["F", "2i", 0.305, 0.1757, -0.0154], ["F", "2i", 0.4155, 0.5606, 0.1859]], "relaxed_in": "r²SCAN+U (U = 1 eV on V)", "starting_structure": "a calculated one from the Alexandria database"}, "ground_state": {"method": "r²SCAN+U", "program": "dft", "energy_above_hull_meV_per_atom": 133, "magnetic_order": "antiferromagnetic"}, "notes_on_the_results": {"notes": ["Perturbation theory here doesn't take r²SCAN with spin, so the electronic permittivity is PBEsol+U's, on the same structure. HSE06 gave no electronic permittivity. In HSE06 the crystal doesn't keep its magnetic order. So PBEsol stood in for HSE06, with a U of 2.4 eV on V. In our tests PBEsol+U's value was 8 to 34% above HSE06's in seven magnets, and 81% in one with a narrow gap, so it doesn't compare well with another crystal's in HSE06.", "Of the 3.03 that the ions add to the mean permittivity, 0.61 comes from the vibration at 120 cm⁻¹ (kinetic energy 49% Zn, 22% F and 21% V), 0.49 from that at 124 cm⁻¹ (43% Zn, 35% F and 13% S) and 0.39 from that at 147 cm⁻¹ (43% F, 42% Zn and 12% V). The polar vibrations' mean frequency, weighted by what each adds and taken over inverse squares, is 166 cm⁻¹. That leaves out those under 120 cm⁻¹, which together add only 0.06.", "The lowest optical vibration's kinetic energy is 96% S, and the highest one's 61% F and 39% V.", "With so narrow a gap the electronic permittivity can be far off.", "The structure's symmetry forbids piezoelectricity.", "For comparison, the crystal was relaxed again and calculated wholly in PBEsol, with a U of 2.4 eV on V. Its volume there is 2.3% larger. Its gap on the k-mesh is then 0.59 eV. That gives a mean electronic permittivity of 3.10 and a static one of 6.37, with the lowest vibration at 41 cm⁻¹. That relaxation, and any run in PBEsol with phonons or Berry phases, count in this record's times, but not in its values.", "The remaining notes are on the crystal's structure and ground state.", "The crystal's relaxation moved far from the starting structure."]}, "run_times": {"this_property": ["r²SCAN+U finite-difference Γ-point phonons with their ground state (32 atoms, 72 k-points, spin-polarised): 90 min on 16 vCPUs (Intel Xeon).", "r²SCAN+U single point with Berry-phase polarisation, 49 runs (32 atoms, 80 k-points, spin-polarised): 28 s to 5.7 min each on 16 vCPUs, summing to 2.2 h.", "HSE06 single point (32 atoms, 12 k-points, spin-polarised): 38 min on 16 vCPUs (AMD EPYC).", "PBEsol+U single point, 5 runs (32 atoms, spin-polarised): from 16 s (24 k-points) to 44 s (96 k-points) on 16 vCPUs (AMD EPYC), summing to 2.3 min.", "PBEsol+U search for the lowest filling of the orbitals (32 atoms, 8 k-points, spin-polarised, light settings): 4.0 min on 4 vCPUs (AMD EPYC).", "PBEsol+U single point with band energies, 4 runs (32 atoms, 72 k-points, spin-polarised): from 55 s (bands at 64 k-points) to 5.0 min (bands at 141 k-points) on 16 vCPUs, summing to 9.2 min.", "PBEsol+U DFPT permittivity and Born charges with their ground state (32 atoms, 72 k-points, further k-points of its own for the field's response, spin-polarised): 3.4 min on 16 vCPUs (AMD EPYC).", "PBEsol+U relaxation (32 atoms, 36 k-points, spin-polarised, 10 steps): 64 s on 16 vCPUs (AMD EPYC).", "PBEsol+U DFPT Γ-point phonons, permittivity and Born charges with their ground state (32 atoms, 72 k-points, further k-points of its own for the field's response, spin-polarised): 15 min on 16 vCPUs (AMD EPYC).", "Together these used 78 vCPU-hours."]}}